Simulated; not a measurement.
{"formula": "Cr4WF12", "space_group": "I4/mmm", "property": "magnetic ordering temperature, exchange couplings and magnons", "method": {"name": "r²SCAN+U (U = 1 eV on Cr and 3 eV on W) fit to collinear orders' energies, with a classical Monte Carlo", "program": "The DFT code and UppASD 6.0.2", "known_error": "On oxides and fluorides with a U it was mostly too low, and came within a quarter of the measured ordering temperature for 7 of 9 in our first test but only 1 of 11 in a second, where it gave 0.1 to 2 times the measured one, and it was far too high for a ferromagnetic iodide."}, "notes": ["The couplings are from the energies of collinear orders, with the relaxed crystal held. 14 runs were made, in cells of up to 34 atoms. The k-meshes have 18 to 32 points.", "The Curie–Weiss temperature is much rougher than an ordering temperature, and can have the wrong sign where couplings compete.", "A coupling's neighbours are the number of such pairs that an atom of its first site has, on average.", "With a U the couplings and magnons may still be too strong. Classical spins order too low, which can hide that in the temperature.", "The values leave out spin–orbit coupling.", "The remaining notes are on the crystal's structure and ground state.", "The gap in r²SCAN+U may be too narrow, but a U on Mo or W can also open a gap in a crystal that is really a metal.", "The magnetic orders were compared without spin–orbit coupling, which is strong on W, and can change which is lowest.", "r²SCAN+U can choose the wrong magnetic order, or give one to a crystal that really has none."], "caution": "The crystal's structure or ground state is in some doubt; see the notes after the results.", "structure": {"cell": {"a": 8.301, "c": 7.392}, "sites": [["Cr", "8f", 0.25, 0.25, 0.25], ["W", "2a", 0, 0, 0], ["F", "8h", 0.3009, 0.3009, 0], ["F", "16n", 0, 0.2048, 0.165]], "relaxed_in": "r²SCAN+U (U = 1 eV on Cr and 3 eV on W)", "starting_structure": "a calculated one from the Alexandria database"}, "values": {"curie_temperature_K": 44, "mean_field_temperature_K": 80, "curie_weiss_temperature_K": 40, "model_keeps_the_order": true, "magnon_bandwidth_meV": 45, "spin_wave_stiffness_meV_Å2": 16, "exchange_stiffness_pJ_per_m": 0.46, "mean_spins_with_what_they_induce_μB": {"Cr": 4.0, "W": 2.0}, "chief_couplings": [{"pair": "Cr–W", "distance_Å": 3.47, "neighbours": 2, "J_meV": 5.05}, {"pair": "Cr–Cr", "distance_Å": 3.7, "neighbours": 2, "J_meV": -1.26}, {"pair": "Cr–Cr", "distance_Å": 4.15, "neighbours": 4, "J_meV": 1.18}, {"pair": "Cr–Cr", "distance_Å": 5.87, "neighbours": 2, "J_meV": -0.6}]}, "ground_state": {"method": "r²SCAN+U", "program": "dft", "energy_above_hull_meV_per_atom": 239, "magnetic_order": "ferromagnetic"}, "notes_on_the_results": {"notes": ["They are fitted to E = −Σ J e·e over pairs of unit vectors, so a positive J favours parallel spins. There are 7 couplings, out to 5.9 Å, which take in those of longer bonds. Of the couplings, 3 are too small to tell from none, and taken as none. The fit misses the energies by 0.04 meV per spin, where those energies span 16 meV per spin.", "All of one atom's couplings add up to: Cr +11.1, W +40.4 meV.", "In the model this order is stable against every small turn, so no spiral, canting or other order lies lower.", "The magnons are from linear spin-wave theory without anisotropy. Their stiffness is the geometric mean of three principal values that run from 7.7 to 24 meV Å².", "With the same couplings, quantum spins that all had one S would have mean-field and Curie–Weiss temperatures (S + 1)/S times as large as these classical ones. But the model's moments differ in size, and if the real spins do too, no such factor holds.", "The remaining notes are on the crystal's structure and ground state.", "The lowest calculated mixture of competing phases rests on the fitted energy of W, with which that metal's compounds are usually off by 0.1 eV for each of its atoms, and seldom by over 0.3. Alloys and other metal-rich compounds of W are left out in r²SCAN+U, and one of them might lower the mixture.", "The gap depends on the magnetic order: on the k-points of the final runs in r²SCAN+U, an order with opposed spins at +3.1 meV per Cr or W atom has a gap about 0.4 eV wider than the given order's."]}, "run_times": {"this_property": ["r²SCAN+U single point, 9 runs (spin-polarised): from 15 s (17 atoms, 32 k-points) to 48 s (34 atoms, 18 k-points) on 4 vCPUs (AMD EPYC), summing to 4.5 min.", "r²SCAN+U single point, 5 runs (34 atoms, spin-polarised): from 15 s to 24 s (both of those: 18 k-points) on 16 vCPUs (AMD EPYC), summing to 93 s.", "UppASD, classical Heisenberg Monte Carlo temperature scan with the model's ground state and spin waves (5 spins and 24 couplings per cell, supercells of some thousands of spins): 18 s on 16 vCPUs (AMD EPYC).", "Together these used 48 vCPU-minutes."]}}